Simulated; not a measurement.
{"formula": "K3NpPu2O9", "space_group": "Cm", "property": "relaxed structure and formation energy", "method": {"name": "r²SCAN+U (U = 1 eV on Np and 1 eV on Pu)", "program": "dft", "known_error": "On 18 oxides and halides of Np and Pu in our tests, each left out of the fit of its elements' energies, it missed measured formation enthalpies by 0.04 eV per atom on average, but, partly against estimated enthalpies, it put some halides 0.05 to 0.27 too low."}, "notes": ["A learned potential took the relaxation's first steps, and DFT finished it. No distortion of lower symmetry was looked for, except any that an order of spins or orbitals brings, so the crystal may be unstable against one.", "The values with spin–orbit coupling rest on a further run, with no atom moved and the spins started along c. All the others leave it out.", "The hull is built from a list of measured and predicted phases of these elements, in the same method. Most of those were relaxed by a learned potential and then loosely by DFT, which in a few left the potential's cell as it was.", "The energies of the metals with a U, and of O₂, F₂ and Cl₂, each have a shift that is fitted to measured formation enthalpies.", "The density takes Pu's mass number as 244.", "A label such as K1 counts that element's sites, in the structure's order.", "The formation energy is relative to bcc K, Np's fitted energy, Pu's fitted energy and O₂'s fitted energy.", "Our list of phases has no other structure of this formula, so none was compared.", "The moments on neptunium and plutonium are the spins alone, without the orbital moment, which opposes the spin and is usually as large or larger. The real moments on neptunium and plutonium, and their order, may be quite different, or they may vanish.", "Neptunium and plutonium have no stable isotopes, so this crystal is radioactive.", "Its gap is called direct or indirect in the zone of the magnetic cell, which is twice as large as the crystal's primitive cell and folds its bands.", "The formation energy isn't corrected for spin–orbit coupling.", "In our tests on NpO₂ and PuO₂, the gap in r²SCAN+U was 0.9 to 1.4 eV too narrow (against the measured gaps in McCleskey et al., J. Appl. Phys. 113, 013515, 2013).", "With spin–orbit coupling a gap in r²SCAN+U is usually too narrow, so it needn't be nearer the real one than the gap without.", "r²SCAN+U can choose the wrong magnetic order, or give one to a crystal that really has none.", "With a U, an order of the f orbitals can distort a crystal far more than it really does."], "caution": "Some of these results are doubtful; see the notes after them.", "structure": {"cell": {"a": 10.512, "b": 6.048, "c": 7.412, "beta": 90.15}, "sites": [["K", "2a", 0, 0, 0], ["K", "2a", 0.3321, 0, 0.3373], ["K", "2a", 0.6655, 0, 0.6703], ["Np", "2a", 0.6655, 0, 0.1709], ["Pu", "2a", 0.3327, 0, 0.8344], ["Pu", "2a", 0.9992, 0, 0.5022], ["O", "2a", 0.1626, 0, 0.6634], ["O", "2a", 0.506, 0, 0.0107], ["O", "2a", 0.8288, 0, 0.332], ["O", "4b", 0.0838, 0.256, 0.3321], ["O", "4b", 0.2444, 0.2592, 0.0122], ["O", "4b", 0.4171, 0.2556, 0.6655]], "relaxed_in": "r²SCAN+U (U = 1 eV on Np and 1 eV on Pu)", "before_relaxation": {"source": "a calculated one from the Alexandria database", "space_group": "P-3m1", "cell": {"a": 6.068, "c": 7.43}, "sites": [["K", "1a", 0, 0, 0], ["K", "2d", "1/3", "2/3", 0.3332], ["Np", "1b", 0, 0, 0.5], ["Pu", "2d", "1/3", "2/3", 0.8348], ["O", "3e", 0.5, 0, 0], ["O", "6i", 0.1634, 0.8366, 0.6636]]}}, "values": {"formation_energy_eV_per_atom": -2.852, "energy_above_hull_meV_per_atom": 51, "band_gap_eV": 1.41, "gap_is_direct": true, "least_direct_gap_eV": 1.41, "density_g_per_cm3": 6.95, "volume_Å3_per_atom": 15.71, "magnetic_order": "antiferromagnetic", "kind_of_order_is_decided_in_this_method": true, "net_moment_μB_per_formula_unit": 0.0, "band_gap_with_spin_orbit_eV": 1.14, "dimensions_of_bonding": 3, "is_polar": true, "nearest_neighbours_Å": {"Np–O": 2.05, "Pu–O": 2.09, "K–O": 3.01}, "neighbours": {"K1, K2 and K3": "12 O at 3.01 to 3.06 Å [KO₁₂ cuboctahedron]", "Np": "6 O (3 at 2.05, 2 at 2.08 and 1 at 2.09 Å) [NpO₆ octahedron]", "Pu1": "6 O at 2.18 to 2.25 Å [PuO₆ octahedron]", "Pu2": "6 O (1 at 2.09, 2 at 2.10 and 3 at 2.19 Å) [PuO₆ octahedron]", "O1 and O6": "2 Pu at 2.09 to 2.19 Å (179 to 180° apart) and 4 K at 3.01 to 3.03 Å", "O2, O3, O4 and O5": "1 Np at 2.05 to 2.09 Å, 1 Pu at 2.19 to 2.25 Å and 4 K at 3.01 to 3.06 Å"}, "shortest_distances_of_other_pairs_Å": {"K–Pu": 3.68, "K–Np": 3.7}, "lowest_mixture_of_other_formulas": [{"formula": "K2NpO4", "space_group": "I4/mmm", "share_of_atoms": 0.467, "formation_energy_eV_per_atom": -2.67, "structure_is_from": "the Materials Project"}, {"formula": "PuO2", "space_group": "Fm-3m", "share_of_atoms": 0.3, "formation_energy_eV_per_atom": -3.613, "structure_is_from": "the Materials Project"}, {"formula": "K2PuO4", "space_group": "I4/mmm", "share_of_atoms": 0.233, "formation_energy_eV_per_atom": -2.456, "structure_is_from": "the Materials Project"}], "energy_above_that_mixture_meV_per_atom": 51}, "notes_on_the_results": {"notes": ["The crystal's structure is within 0.1 Å of space group P3m1.", "The crystal's relaxation began in space group P-3m1 with 15 atoms in the primitive cell, and didn't keep that symmetry.", "Through its 6 O, Np shares corners with 6 Pu. Through its 6 O, each Pu shares corners with 3 Np and 3 Pu (Pu–O–Pu 179 to 180°). That count leaves out K.", "Occupations of the f shells' natural orbitals, out of 1 for each spin, with U = 1 eV on Np and 1 eV on Pu: Np, majority 1.00, 0.37, 0.36, 0.35, 0.14 × 3 and minority 0.25 × 3, 0.13 × 3, 0.00; Pu1, majority 0.98 × 3, 0.97, 0.16 × 2, 0.10 and minority 0.13 × 2, 0.12, 0.05 × 2, 0.04, 0.00; Pu2, majority 0.98 × 3, 0.33, 0.32 × 2, 0.00 and minority 0.20, 0.19 × 2, 0.07 × 3, 0.00. These 5f orbitals are found without spin–orbit coupling, which would mix them, so the real states are combinations of them.", "The electrons with a U may settle in several states, and this is the lowest that a search found in this cell. The orbitals with a U have less symmetry than the starting structure, and the atoms were free to follow."]}, "run_times": {"relaxation_and_ground_state": ["The learned potential PET-OMat, first guess at the structure, which DFT may not use (15 atoms): 16 s on 4 vCPUs (Intel Xeon).", "r²SCAN+U single point, 15 runs (spin-polarised): from 44 s to 3.8 min (both of those: 15 atoms, 36 k-points) on 4 vCPUs (Intel Xeon), summing to 26 min.", "r²SCAN+U single point, 21 runs (spin-polarised): from 34 s (15 atoms, 36 k-points) to 3.5 min (30 atoms, 24 k-points, light settings) on 16 vCPUs (Intel Xeon), summing to 32 min.", "r²SCAN+U search for the lowest filling of the orbitals, 3 runs (spin-polarised, light settings): from 74 s (30 atoms, 9 k-points) to 24 min (15 atoms, 18 k-points) on 4 vCPUs (Intel Xeon), summing to 33 min.", "r²SCAN+U relaxation, 8 runs (spin-polarised): from 2.4 min (15 atoms, 36 k-points, 8 steps) to 9.4 min (30 atoms, 24 k-points, 11 steps) on 16 vCPUs, summing to 35 min.", "r²SCAN+U single point with band energies, 3 runs (30 atoms, spin-polarised): from 58 s (16 k-points, bands at 8 k-points) to 2.8 min (72 k-points, bands at 49 k-points) on 16 vCPUs (Intel Xeon), summing to 5.9 min.", "r²SCAN+U+SOC single point with band energies (30 atoms, 16 k-points, bands at 8 k-points): 44 min on 16 vCPUs (Intel Xeon).", "r²SCAN+U+SOC single point with band energies (30 atoms, 16 k-points, with a search for the band edges over many further k-points): 1.9 h on 32 vCPUs (Intel Xeon).", "Together these used 96 vCPU-hours."]}}